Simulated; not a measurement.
{"defect": "interstitial O", "place": "0.7 Å into the amorphous HfO₂ from interface 1, amorphous InGa₃Zn₂O₈ under amorphous HfO₂", "stack": "amorphous HfO₂ on amorphous InGa₃Zn₂O₈", "series": ["interstitial O beside site 257 in a stack of amorphous HfO₂ on amorphous InGa₃Zn₂O₈, and in stacks made from the same glass, by the channel's share of In among In and Ga", "interstitial O in a stack of amorphous HfO₂ on amorphous InGa₃Zn₂O₈, by its depth at interface 1, amorphous InGa₃Zn₂O₈ under amorphous HfO₂"], "model": "The clean cell has 260 atoms and is 11.0 × 11.0 Å in the plane. It repeats 14 Å of amorphous InGa₃Zn₂O₈ and 12 Å of amorphous HfO₂, with no vacuum. The periodic stack has 14 Å of amorphous InGa₃Zn₂O₈ and 12 Å of amorphous HfO₂, with two abrupt interfaces and no hydrogen. Both glasses were melted and quenched together, with walls to keep their cations from mixing, on the learned potential NEP89, and then annealed on the learned potential PET-MAD, while a restraint kept the layers from polarising along the normal. This one was chosen from 8 that r²SCAN relaxed, by their energies, gaps, built-in fields and odd coordinations. It was quenched as InGaZnO₄, and Ga then replaced half of the In, evenly in depth and on the sites with fewer neighbours. r²SCAN aged it by keeping whichever of 601 local disturbances lowered it, and relaxed its atoms and its period at a fixed area. The glass rearranged on that replacement, with atoms moving by up to 2.3 Å, so a site may have other neighbours than in the InGaZnO₄ stack. It is one model of many possible local structures.", "method": "Plane-wave PAW DFT in our DFT code, with waves that fade out about a cutoff of 510 eV and end at 561, the one k-point (¼, ¼, ¼) and 0.01 eV of Gaussian smearing. The meta-GGA r²SCAN and the screened hybrid HSE06 each relaxed all the atoms, at a fixed lattice. The learned potential PET-MAD, which knows no charge, relaxed 128 starts near this site and proposed 32 forms. Rough neutral single points, and then the relaxed states' orbitals, suggested which charges could be stable with the Fermi level between about 0.0 and 4.5 eV on HSE06's scale below. No charge past ±4 was tried, nor past ±2 in a cell that differs from the clean one only by an O atom or an added H. r²SCAN relaxed the likeliest forms, and some that were built by rule, with the charge +2, +1, 0, −1 or −2. In each charge that it held, it also relaxed any new form among the lowest two that another learned potential found from those forms and 32 or more distortions. That search had two rounds, whose starts and forms are counted together, repeats included. The second had more and other distortions, and handed up to twice as many forms to r²SCAN. HSE06 relaxed the lowest of them and further starts, with the charge +2, +1, 0, −1 or −2. Each charge's lowest state was then solved again, in every functional, with a free spin and a search for lower electronic states. A charge counts only if it stays at the defect. Its periodic images are removed by this study's own solution of Komsa and Pasquarello's model, with a Gaussian charge and a fitted dipole between layers of calculated permittivity, lined up at the far atoms. As a check, HSE06 relaxed each state again in a cell of twice the area, without that search. A layer's band edges are calculated apart, in the same functional on a k-mesh, and lined up by the potential at its inner atoms. They are the bulk material's, and lack a thin layer's confinement, though a monolayer's are those of the lone sheet. A crystal's have r²SCAN's shift from spin–orbit coupling, which nothing else has, and a glass's lie in the tails of its bands. No energy has vibrations or temperature.", "known_errors": "Against 10 measured levels of dangling bonds at Si and SiC under SiO₂, HSE06 was 0.58 eV off on average (28% of the gap). That failed our check, as it did no better between like cases than predicting no change. On Si its +1/0 levels were on average 0.31 eV too low (28%), and its 0/−1 levels 0.13 eV too high (12%). On SiC those of a C adatom over a second-layer C, which may not be the measured centre, were 2.01 eV too high (62%). Against 46 measured levels of main-group defects in bulk crystals, placed in the middle of such stacks' channels, HSE06 gave a value for 43, and was 0.13 eV off on average (7% of the gap). That missed our marks, but beat predicting no change between like cases. Against 24 measured levels of transition metals placed likewise, HSE06 was 0.18 eV off on average (13% of the gap). That passed our check. Against 9 measured levels in insulators, which are less surely assigned, HSE06 gave a value for 7, and was 0.54 eV off on average (8% of the insulator's calculated gap), mostly too low. That missed our marks, but beat predicting no change between like cases. Against 36 measured valence offsets at insulators, HSE06 was 0.73 eV off on average (36% of their size), mostly too low. That missed our marks, but beat predicting no change between like cases. HSE06's isotropic hyperfine couplings were a median of 22% from 9 measured ones. That missed our marks, but beat predicting no change between like cases. A 4×4 k-mesh moved r²SCAN's formation energies of seven defects by up to 0.03 eV (about 1%) in a stack on Si that is 12 Å wide, and a Si vacancy's by 0.18 eV (about 5%) in one of 11 Å. The search for forms had one round unless the method says two, and it can miss a lower one, above all in a glass. After one round, a harder search put some charge over 0.1 eV lower in r²SCAN in 18 of 70 random defects, by 0.55 eV on average (19% of those formation energies) and up to 1.3. After two, a third round did so in 8 of 50 others, by 0.47 eV on average (23% of those formation energies) and up to 1.0. A state with fewer than two unpaired electrons had our DFT code's light search for lower electronic states, and its standard one lowered none of 180 such states. In 139 defects, VASP's r²SCAN levels on the same structures differed by 0.02 eV on average (0.8% of the first layer's HSE06 gap).", "notes": ["In HSE06 these atoms have left their sites in the clean stack, by up to 1.7 Å: in charge 0, Zn51; in charge −1 and −2, Zn51 and O196. The energies and levels of such a charge include that rearrangement.", "In charge 0 the atoms ended in different forms in HSE06 and r²SCAN, so part of their difference is one of structure.", "In HSE06's charge 0, −1 and −2 the stack has rebonded well beyond the defect, and an atom over 5 Å away has moved by over 1 Å. Its energy and levels include that rearrangement.", "A cell of twice the area moves HSE06's energy of charge +2 by -0.16 eV and +1 by -0.33 eV, so the values aren't converged to better than that.", "In HSE06's charge 0 the atoms that have moved or rebonded reach nearly or right across the cell, so that form may need its own periodic images. ", "The defect may have further levels in its own layer's wider gap, since a charge whose orbital lies in the bands of amorphous InGa₃Zn₂O₈ can't be kept on it here.", "A level within about 1 eV of an edge of amorphous HfO₂ may be that of a carrier which the glass traps by itself, beside the defect.", "In HSE06 the valence band of amorphous HfO₂ reaches into the gap of amorphous InGa₃Zn₂O₈, to 0.56 eV, so a level or a Fermi level under that lies in that band.", "In the cell of twice the area, the stack rearranged far from the defect in charge −1 and −2, so that gives no check."], "conventions": "Edges, levels and orbitals count from each functional's own valence edge of amorphous InGa₃Zn₂O₈, where that layer comes nearest to the defect. A formation energy has the Fermi level there, and exchanges atoms with O₂ molecules. Atoms keep their numbers in the clean stack. The near atoms' places count from the defect's centre, with z across the layers. Each is at its periodic image nearest that, so a bond may cross the cell's edge. An IAO charge is an atom's charge in our DFT code's intrinsic atomic orbitals. A distortion includes any shift of whole layers against each other, which so small a cell can exaggerate.", "band_edges_eV": {"HSE06": {"amorphous InGa₃Zn₂O₈": {"valence": 0.0, "conduction": 2.86}, "amorphous HfO₂": {"valence": 0.56, "conduction": 6.11}}, "HISS": {"amorphous InGa₃Zn₂O₈": {"valence": 0.0, "conduction": 3.81}, "amorphous HfO₂": {"valence": 0.59, "conduction": 6.95}}, "TASK": {"amorphous InGa₃Zn₂O₈": {"valence": 0.0, "conduction": 2.71}, "amorphous HfO₂": {"valence": 0.42, "conduction": 5.74}}, "r²SCAN": {"amorphous InGa₃Zn₂O₈": {"valence": 0.0, "conduction": 1.71}, "amorphous HfO₂": {"valence": 0.45, "conduction": 4.89}}}, "lowest held charges as the Fermi level rises through the gap of amorphous InGa₃Zn₂O₈": {"HSE06": ["+2", "+1", "0", "−2"], "HISS": ["+2", "+1", "0", "−2"], "TASK": ["+2", "+1", "0", "−2"], "r²SCAN": ["+2", "+1", "0", "−2"]}, "charge_transition_levels": [{"charges": "+2/+1", "eV": {"HSE06": 1.24, "HISS": 1.65, "TASK": 0.14, "r²SCAN": 0.29}, "against amorphous InGa₃Zn₂O₈": {"in the gap": ["HSE06", "HISS", "TASK", "r²SCAN"]}, "in_HSE06": {"both_charges_can_be_the_lowest": true, "mass_weighted_distortion_angstrom_root_u": 8.7, "note": "The two charges differ in their bonds, so the distortion and any relaxation energy include that rebonding, which may have a barrier.", "from the edges of amorphous InGa₃Zn₂O₈, eV": {"over_valence": 1.24, "under_conduction": 1.62}, "from the edges of amorphous HfO₂, eV": {"over_valence": 0.69, "under_conduction": 4.87}, "eV in a cell of twice the area": 1.07}}, {"charges": "+1/0", "eV": {"HSE06": 1.31, "HISS": 1.72, "TASK": 0.59, "r²SCAN": 0.58}, "against amorphous InGa₃Zn₂O₈": {"in the gap": ["HSE06", "HISS", "TASK", "r²SCAN"]}, "in_HSE06": {"both_charges_can_be_the_lowest": true, "mass_weighted_distortion_angstrom_root_u": 25.6, "note": "The two charges differ in their bonds, so the distortion and any relaxation energy include that rebonding, which may have a barrier.", "from the edges of amorphous InGa₃Zn₂O₈, eV": {"over_valence": 1.31, "under_conduction": 1.55}, "from the edges of amorphous HfO₂, eV": {"over_valence": 0.76, "under_conduction": 4.8}, "at the fixed atoms of charge +1": {"vertical_level_eV": 3.94, "relaxation_energy_eV": 2.63}}}, {"charges": "0/−1", "eV": {"HSE06": 2.39, "HISS": 2.9, "TASK": 1.25, "r²SCAN": 1.22}, "against amorphous InGa₃Zn₂O₈": {"in the gap": ["HSE06", "HISS", "TASK", "r²SCAN"]}, "in_HSE06": {"both_charges_can_be_the_lowest": false, "mass_weighted_distortion_angstrom_root_u": 17.1, "note": "The two charges differ in their bonds, so the distortion and any relaxation energy include that rebonding, which may have a barrier.", "from the edges of amorphous InGa₃Zn₂O₈, eV": {"over_valence": 2.39, "under_conduction": 0.47}, "from the edges of amorphous HfO₂, eV": {"over_valence": 1.83, "under_conduction": 3.72}}}, {"charges": "0/−2", "eV": {"HSE06": 1.97, "HISS": 2.48, "TASK": 0.96, "r²SCAN": 1.0}, "against amorphous InGa₃Zn₂O₈": {"in the gap": ["HSE06", "HISS", "TASK", "r²SCAN"]}, "in_HSE06": {"both_charges_can_be_the_lowest": true, "mass_weighted_distortion_angstrom_root_u": 16.3, "note": "The two charges differ in their bonds, so the distortion and any relaxation energy include that rebonding, which may have a barrier.", "from the edges of amorphous InGa₃Zn₂O₈, eV": {"over_valence": 1.97, "under_conduction": 0.89}, "from the edges of amorphous HfO₂, eV": {"over_valence": 1.41, "under_conduction": 4.14}}}, {"charges": "−1/−2", "eV": {"HSE06": 1.54, "HISS": 2.06, "TASK": 0.68, "r²SCAN": 0.78}, "against amorphous InGa₃Zn₂O₈": {"in the gap": ["HSE06", "HISS", "TASK", "r²SCAN"]}, "in_HSE06": {"both_charges_can_be_the_lowest": false, "mass_weighted_distortion_angstrom_root_u": 9.4, "that without the shift of the whole amorphous InGa₃Zn₂O₈ against the rest": 8.6, "note": "The two charges differ in their bonds, so the distortion and any relaxation energy include that rebonding, which may have a barrier.", "from the edges of amorphous InGa₃Zn₂O₈, eV": {"over_valence": 1.54, "under_conduction": 1.32}, "from the edges of amorphous HfO₂, eV": {"over_valence": 0.99, "under_conduction": 4.57}, "at the fixed atoms of charge −1": {"vertical_level_eV": 3.41, "relaxation_energy_eV": 1.86}}}], "U = E(q+1) + E(q−1) − 2E(q), in eV, by q": {"+1": {"HSE06": 0.07, "HISS": 0.07, "TASK": 0.45, "r²SCAN": 0.29}, "0": {"HSE06": 1.08, "HISS": 1.18, "TASK": 0.66, "r²SCAN": 0.65}, "−1": {"HSE06": -0.85, "HISS": -0.83, "TASK": -0.56, "r²SCAN": -0.44}}, "charge_states": [{"charge": "+2", "formation_energy_eV": {"HSE06": -1.85, "HISS": -2.85, "r²SCAN": -0.15}, "in_HSE06": {"net_spin_moment_mu_B": 0, "atoms": [{"atom": "O261", "bonds_angstrom": {"O117": 1.402, "O257": 1.443}, "bond_angles_degrees": [105.5], "iao_charge": -0.01}, {"atom": "O64", "bonds_angstrom": {"Hf173": 2.091, "Hf146": 2.094, "Hf159": 2.235}, "bond_angles_degrees": [97.1, 101.9, 149.5], "iao_charge": -0.79, "iao_charge_in_the_clean_stack": -0.82}, {"atom": "Hf180", "bonds_angstrom": {"O199": 2.07, "O87": 2.074, "O139": 2.092, "O239": 2.117, "O92": 2.183, "O246": 2.199}, "iao_charge": 1.61, "iao_charge_in_the_clean_stack": 1.6}, {"atom": "O89", "bonds_angstrom": {"Hf174": 2.058, "Hf172": 2.139, "Hf147": 2.187}, "bond_angles_degrees": [97.8, 127.6, 134.0], "iao_charge": -0.8, "iao_charge_in_the_clean_stack": -0.81}, {"atom": "Hf173", "bonds_angstrom": {"O139": 2.021, "O136": 2.023, "O229": 2.043, "O64": 2.091, "O210": 2.205, "O243": 2.432}, "iao_charge": 1.53, "iao_charge_in_the_clean_stack": 1.55}, {"atom": "O109", "bonds_angstrom": {"Zn60": 1.95, "Hf171": 1.965, "Hf170": 2.084}, "bond_angles_degrees": [96.7, 119.8, 136.5], "iao_charge": -0.91, "iao_charge_in_the_clean_stack": -0.94}, {"atom": "Hf147", "bonds_angstrom": {"O91": 1.932, "O63": 1.96, "O242": 2.029, "O259": 2.121, "O89": 2.187}, "iao_charge": 1.54, "iao_charge_in_the_clean_stack": 1.51}, {"atom": "O117", "bonds_angstrom": {"O261": 1.402, "Hf178": 2.241, "Hf174": 2.293}, "bond_angles_degrees": [104.4, 112.6, 132.1], "iao_charge": -0.44, "iao_charge_in_the_clean_stack": -0.76}], "new_bonds_angstrom": {"O64–Hf173": 2.09, "O89–Hf174": 2.06, "O117–O261": 1.4, "O257–O261": 1.44}, "broken_bonds_angstrom": {"O64–Hf180": 2.92, "O89–Hf173": 3.04, "O109–Hf147": 3.0, "O117–Hf164": 3.27}, "largest_move_of_a_host_atom_angstrom": {"within 5 Å": 0.86, "beyond": 0.54}, "included_correction_for_periodic_images_eV": 0.13, "near_atoms_angstrom": {"O261": [-0.92, -0.19, -0.64], "O117": [-0.91, -0.63, 0.69], "Hf178": [1.14, -1.22, 1.39], "O113": [1.82, -1.12, -0.55], "O193": [2.04, 0.68, 1.2], "O257": [-1.75, -1.14, -1.35], "Zn57": [1.03, 2.3, 0.24], "O85": [-0.34, 3.0, -0.92], "O73": [0.04, 2.54, 1.91], "O88": [0.27, -0.81, 3.13], "Hf144": [3.28, 0.29, -0.51], "O137": [0.57, -3.17, 0.98], "Zn51": [-0.75, -1.78, -2.93], "Hf174": [-2.97, -1.58, 1.0], "O227": [0.21, 1.6, -3.13], "O237": [2.66, 2.19, -0.94], "O114": [0.33, -3.12, -1.85], "O210": [-2.31, -3.39, 0.52], "Hf146": [-1.77, 3.45, 2.08], "O91": [4.4, -1.45, -1.02], "O242": [3.63, -3.26, 1.49], "O259": [3.09, -3.91, -1.43], "Hf170": [1.98, -4.46, 1.78], "O89": [-4.87, -2.35, 1.18], "O229": [-1.79, 5.21, 0.94], "O139": [-1.96, -4.06, 3.41], "Hf147": [4.68, -3.19, -0.24], "Zn60": [2.37, 5.16, -0.87], "O239": [-0.62, 4.36, 3.7], "Hf173": [-3.21, -4.76, 1.99], "Hf172": [4.85, -2.28, 2.89], "O109": [3.36, 5.32, 0.8], "O64": [-3.22, 4.5, 3.16], "O92": [-1.03, -3.14, 5.57], "Hf171": [4.58, 4.2, 1.85], "Hf159": [-4.36, 2.84, 4.13], "O243": [-4.48, -3.42, 3.56], "O63": [-5.07, -4.16, -1.39], "O136": [-4.91, -5.42, 1.12], "Hf180": [-1.41, -5.23, 5.06], "O246": [-3.31, -4.31, 5.69], "O87": [0.49, -5.42, 5.86], "O199": [-1.75, 4.55, 6.7]}}, "change of HSE06's formation energy in a cell of twice the area, eV": -0.16, "higher_forms_without_the_electronic_search": {"r²SCAN": [{"eV_higher": 0.35, "net_spin_moment_mu_B": 0, "new_bonds_angstrom": {"Zn57–O261": 2.14, "O64–Hf173": 2.13, "O89–Hf174": 2.09, "O117–O261": 1.33}, "broken_bonds_angstrom": {"O64–Hf180": 2.86, "O89–Hf173": 3.02, "O109–Hf147": 2.99, "O117–Hf164": 3.04}}]}}, {"charge": "+1", "formation_energy_eV": {"HSE06": -0.61, "HISS": -1.2, "r²SCAN": 0.15}, "in_HSE06": {"net_spin_moment_mu_B": 1, "atoms": [{"atom": "O261", "bonds_angstrom": {"O117": 1.309, "Zn57": 2.29}, "bond_angles_degrees": [119.5], "iao_charge": -0.22}, {"atom": "O117", "bonds_angstrom": {"O261": 1.309, "Hf178": 2.28, "Hf174": 2.406}, "bond_angles_degrees": [112.6, 113.9, 127.5], "iao_charge": -0.3, "iao_charge_in_the_clean_stack": -0.76}, {"atom": "O64", "bonds_angstrom": {"Hf146": 2.096, "Hf173": 2.122, "Hf159": 2.208}, "bond_angles_degrees": [96.4, 101.5, 148.5], "iao_charge": -0.8, "iao_charge_in_the_clean_stack": -0.82}, {"atom": "Hf180", "bonds_angstrom": {"O139": 2.069, "O199": 2.075, "O87": 2.078, "O239": 2.11, "O246": 2.199, "O92": 2.202}, "iao_charge": 1.61, "iao_charge_in_the_clean_stack": 1.6}, {"atom": "O89", "bonds_angstrom": {"Hf174": 2.109, "Hf172": 2.15, "Hf147": 2.177}, "bond_angles_degrees": [97.0, 131.1, 131.2], "iao_charge": -0.81, "iao_charge_in_the_clean_stack": -0.81}, {"atom": "Hf173", "bonds_angstrom": {"O136": 2.02, "O139": 2.03, "O229": 2.056, "O210": 2.114, "O64": 2.122, "O243": 2.384}, "iao_charge": 1.53, "iao_charge_in_the_clean_stack": 1.55}, {"atom": "O109", "bonds_angstrom": {"Zn60": 1.95, "Hf171": 1.96, "Hf170": 2.065}, "bond_angles_degrees": [96.2, 121.7, 134.6], "iao_charge": -0.9, "iao_charge_in_the_clean_stack": -0.94}, {"atom": "Hf147", "bonds_angstrom": {"O91": 1.927, "O63": 1.961, "O242": 2.03, "O259": 2.115, "O89": 2.177}, "iao_charge": 1.53, "iao_charge_in_the_clean_stack": 1.51}], "new_bonds_angstrom": {"Zn57–O261": 2.29, "O64–Hf173": 2.12, "O89–Hf174": 2.11, "O117–O261": 1.31}, "broken_bonds_angstrom": {"O64–Hf180": 2.88, "O89–Hf173": 3.04, "O109–Hf147": 3.05, "O117–Hf164": 3.0}, "largest_move_of_a_host_atom_angstrom": {"within 5 Å": 0.73, "beyond": 0.56}, "hirshfeld_spins": {"O261": 0.62, "O117": 0.31}, "hyperfine_couplings_MHz": [{"atom": "O261", "isotope": "O-17", "isotropic": -51.8, "principal_values": [-279.4, 60.4, 63.7]}, {"atom": "O117", "isotope": "O-17", "isotropic": -34.3, "principal_values": [-152.0, 22.4, 26.8]}, {"atom": "Zn57", "isotope": "Zn-67", "isotropic": -5.1, "principal_values": [-5.8, -5.5, -4.0]}, {"atom": "O85", "isotope": "O-17", "isotropic": -1.6, "principal_values": [-4.5, -0.2, -0.1]}], "localised_orbitals": [{"eV": 3.49, "spin": "down", "filling": 0.0, "share_on_the_near_atoms": 0.95, "largest_shares": {"O261": 0.58, "O117": 0.29}}], "included_correction_for_periodic_images_eV": -0.01, "near_atoms_angstrom": {"O261": [-0.65, 0.48, -0.09], "O117": [-0.75, -0.45, 0.82], "O113": [1.8, -1.11, -0.51], "Hf178": [1.27, -1.27, 1.48], "Zn57": [0.89, 2.15, 0.17], "O193": [2.1, 0.65, 1.28], "O257": [-2.12, -1.6, -1.3], "O73": [0.03, 2.48, 1.92], "O85": [-0.41, 3.09, -0.92], "Hf144": [3.26, 0.32, -0.49], "Zn51": [-0.83, -1.85, -2.67], "O88": [0.41, -0.87, 3.23], "O137": [0.58, -3.17, 1.0], "Hf174": [-2.86, -1.61, 0.8], "O227": [0.15, 1.64, -3.11], "O237": [2.6, 2.2, -0.9], "O114": [0.42, -3.17, -1.8], "O210": [-2.26, -3.5, 0.58], "Hf146": [-1.76, 3.42, 2.07], "O91": [4.36, -1.43, -1.04], "O242": [3.64, -3.22, 1.47], "O259": [3.12, -3.92, -1.41], "Hf170": [2.0, -4.47, 1.77], "O89": [-4.81, -2.36, 1.13], "O229": [-1.75, 5.16, 0.96], "O139": [-1.9, -4.1, 3.41], "Hf147": [4.71, -3.15, -0.26], "O239": [-0.59, 4.32, 3.7], "Zn60": [2.4, 5.14, -0.85], "Hf173": [-3.18, -4.78, 1.99], "Hf172": [4.92, -2.28, 2.86], "O64": [-3.18, 4.47, 3.19], "O109": [3.39, 5.33, 0.82], "O92": [-1.0, -3.15, 5.55], "Hf171": [4.61, 4.18, 1.83], "Hf159": [-4.33, 2.83, 4.11], "O243": [-4.42, -3.44, 3.52], "O63": [-5.05, -4.15, -1.4], "O136": [-4.87, -5.46, 1.12], "Hf180": [-1.39, -5.26, 5.05], "O246": [-3.28, -4.33, 5.67], "O87": [0.52, -5.43, 5.85], "O199": [-1.73, 4.53, 6.7]}}, "change of HSE06's formation energy in a cell of twice the area, eV": -0.33, "higher_forms_without_the_electronic_search": {"r²SCAN": [{"eV_higher": 0.04, "net_spin_moment_mu_B": 1, "new_bonds_angstrom": {"Zn57–O190": 2.18, "O64–Hf173": 2.14, "O85–O261": 1.35, "O89–Hf174": 2.33, "O136–Hf147": 2.82}, "broken_bonds_angstrom": {"Zn57–O85": 2.82, "O64–Hf180": 3.07, "O89–Hf173": 2.94, "O109–Hf147": 3.22}}, {"eV_higher": 0.08, "net_spin_moment_mu_B": 1, "new_bonds_angstrom": {"O64–Hf173": 2.13, "O89–Hf174": 2.08, "O117–O261": 1.33, "Hf178–O261": 2.2}, "broken_bonds_angstrom": {"O64–Hf180": 2.88, "O89–Hf173": 3.04, "O109–Hf147": 2.98, "O117–Hf178": 3.12}}, {"eV_higher": 0.28, "net_spin_moment_mu_B": 1, "new_bonds_angstrom": {"O64–Hf173": 2.17, "O89–Hf174": 2.44, "O113–O261": 1.35}, "broken_bonds_angstrom": {"Ga2–O91": 2.76, "O89–Hf173": 2.95, "O109–Hf147": 2.97}}, {"eV_higher": 0.52, "net_spin_moment_mu_B": 1, "new_bonds_angstrom": {"Zn51–O113": 2.05, "Zn51–O261": 2.11, "O64–Hf173": 2.14, "O89–Hf174": 2.35, "O136–Hf147": 2.63, "O227–O261": 1.41}, "broken_bonds_angstrom": {"Ga21–O227": 2.47, "Zn42–O112": 2.56, "Zn51–O209": 3.44, "O64–Hf180": 2.96, "O89–Hf173": 2.88, "O109–Hf147": 3.13}}]}}, {"charge": "0", "formation_energy_eV": {"HSE06": 0.7, "HISS": 0.52, "r²SCAN": 0.72}, "in_HSE06": {"net_spin_moment_mu_B": 0, "atoms": [{"atom": "O261", "bonds_angstrom": {"O117": 1.458, "Zn51": 2.075, "Hf178": 2.148}, "bond_angles_degrees": [71.8, 116.2, 116.5], "iao_charge": -0.59}, {"atom": "Ga3", "bonds_angstrom": {"O95": 1.877, "O80": 1.89, "O105": 1.986, "O78": 1.987, "O249": 2.1}, "iao_charge": 1.04, "iao_charge_in_the_clean_stack": 1.04}, {"atom": "O101", "bonds_angstrom": {"Ga22": 1.82, "Zn42": 2.012, "Zn45": 2.089}, "bond_angles_degrees": [92.8, 101.2, 148.2], "iao_charge": -1.05, "iao_charge_in_the_clean_stack": -0.92}, {"atom": "Ga8", "bonds_angstrom": {"O253": 1.823, "O235": 1.858, "O112": 1.875, "O119": 1.875}, "bond_angles_degrees": [93.6, 104.8, 107.1, 113.8, 118.1, 118.8], "iao_charge": 1.14, "iao_charge_in_the_clean_stack": 1.08}, {"atom": "O211", "bonds_angstrom": {"Ga29": 1.833, "Zn47": 1.945, "In26": 2.139}, "bond_angles_degrees": [90.6, 105.1, 119.7], "iao_charge": -0.95, "iao_charge_in_the_clean_stack": -0.91}, {"atom": "Ga21", "bonds_angstrom": {"O85": 1.774, "O197": 1.848, "O251": 1.885, "O213": 1.893}, "bond_angles_degrees": [85.1, 104.6, 105.3, 106.4, 109.0, 140.1], "iao_charge": 1.03, "iao_charge_in_the_clean_stack": 1.03}, {"atom": "O227", "bonds_angstrom": {"Ga12": 1.815, "Zn51": 1.968, "In26": 2.126}, "bond_angles_degrees": [113.6, 113.7, 117.1], "iao_charge": -0.95, "iao_charge_in_the_clean_stack": -0.8}, {"atom": "In23", "bonds_angstrom": {"O114": 2.079, "O90": 2.082, "O212": 2.189, "O196": 2.214, "O259": 2.231, "O79": 2.415}, "iao_charge": 1.17, "iao_charge_in_the_clean_stack": 1.18}], "new_bonds_angstrom": {"Ga3–O78": 1.99, "In23–O79": 2.41, "Zn42–O101": 2.01, "Zn51–O227": 1.97, "Zn51–O261": 2.07, "O64–Hf173": 2.14, "O89–Hf174": 2.11, "O113–Hf147": 2.3, "O117–O261": 1.46, "Hf178–O261": 2.15}, "broken_bonds_angstrom": {"Ga3–O101": 2.78, "Ga8–O211": 3.13, "Ga21–O227": 3.48, "In23–O91": 3.04, "In23–O113": 2.91, "Zn42–O112": 3.76, "Zn51–O196": 3.45, "Zn51–O209": 3.66, "O89–Hf173": 3.15, "O109–Hf147": 3.18, "O114–Hf161": 3.17}, "largest_move_of_a_host_atom_angstrom": {"within 5 Å": 1.31, "beyond": 1.39}, "included_correction_for_periodic_images_eV": -0.04, "near_atoms_angstrom": {"O261": [0.0, 0.0, 0.0], "O117": [-0.86, -0.43, 1.1], "Zn51": [-0.36, -0.86, -1.85], "Hf178": [1.19, -1.15, 1.37], "Zn57": [0.93, 2.11, 0.07], "O193": [2.21, 0.64, 1.23], "O257": [-2.05, -1.55, -1.12], "O227": [0.15, 0.66, -2.98], "O113": [2.62, -1.58, -0.1], "O73": [0.1, 2.53, 1.82], "O114": [0.67, -2.48, -2.11], "O85": [-0.29, 3.14, -1.09], "O137": [0.55, -3.13, 1.02], "Hf174": [-2.92, -1.55, 0.85], "O237": [2.6, 2.01, -1.0], "O88": [0.53, -0.92, 3.27], "Hf144": [3.46, 0.21, -0.52], "O212": [3.04, -0.1, -2.65], "Ga12": [1.72, 0.42, -3.86], "In23": [2.55, -2.22, -2.94], "In26": [-1.46, 1.49, -4.09], "Ga21": [-0.05, 4.11, -2.55], "O196": [1.6, -1.22, -4.67], "O95": [-1.8, -0.49, -4.83], "O78": [-4.13, -0.97, -3.0], "O259": [3.12, -3.88, -1.56], "O213": [-0.23, -5.1, -1.97], "O251": [-1.55, 3.79, -3.65], "O112": [2.03, 1.71, -5.14], "O197": [0.92, 4.08, -4.13], "Ga3": [-3.68, -0.56, -4.89], "O90": [4.52, -2.13, -3.63], "O79": [1.97, -4.18, -4.22], "O105": [-3.49, 1.39, -5.17], "O211": [-0.87, 2.48, -5.89], "Ga29": [-0.65, 4.24, -5.42], "O80": [-4.08, -2.38, -5.21], "Ga8": [1.74, 1.09, -6.88], "O249": [5.36, 0.18, -4.78], "O119": [0.34, -0.12, -7.18], "Zn47": [-2.52, 1.92, -6.77], "O235": [3.06, -0.18, -7.23], "Zn42": [4.94, 0.01, -6.81], "O253": [1.86, 2.58, -7.93], "O101": [-4.32, -0.61, -7.6], "Zn45": [-3.05, -2.2, -8.07], "Ga22": [-4.53, -0.15, -9.34]}}, "higher_forms_without_the_electronic_search": {"HSE06": [{"eV_higher": 0.24, "net_spin_moment_mu_B": 0, "new_bonds_angstrom": {"Zn51–O261": 2.1, "O64–Hf173": 2.15, "O89–Hf174": 2.28, "O113–O261": 1.45, "Hf178–O261": 2.21}, "broken_bonds_angstrom": {"Zn51–O209": 2.82, "O64–Hf180": 2.84, "O89–Hf173": 2.93, "O109–Hf147": 3.12}}], "r²SCAN": [{"eV_higher": 0.06, "net_spin_moment_mu_B": 0, "new_bonds_angstrom": {"Zn51–O261": 2.1, "O64–Hf173": 2.17, "O89–Hf174": 2.28, "O113–O261": 1.49, "Hf178–O261": 2.23}, "broken_bonds_angstrom": {"Zn51–O209": 2.85, "O89–Hf173": 2.89, "O109–Hf147": 3.12}}, {"eV_higher": 0.1, "net_spin_moment_mu_B": 0, "new_bonds_angstrom": {"Zn51–O227": 1.96, "Zn51–O261": 2.02, "O64–Hf173": 2.18, "O89–Hf174": 2.33, "O113–O261": 1.49, "Hf178–O261": 2.21}, "broken_bonds_angstrom": {"Ga21–O227": 3.41, "Zn51–O196": 3.08, "Zn51–O209": 3.38, "O64–Hf180": 2.83, "O89–Hf173": 2.84, "O109–Hf147": 3.17}}, {"eV_higher": 0.21, "net_spin_moment_mu_B": 0, "new_bonds_angstrom": {"Zn57–O261": 2.19, "O64–Hf173": 2.14, "O89–Hf174": 2.11, "O117–O261": 1.49, "Hf178–O261": 2.07}, "broken_bonds_angstrom": {"O89–Hf173": 2.99, "O109–Hf147": 3.09}}, {"eV_higher": 0.31, "net_spin_moment_mu_B": 0, "new_bonds_angstrom": {"In23–O261": 2.29, "Zn57–O113": 2.15, "O64–Hf173": 2.19, "O89–Hf174": 2.37, "O113–O261": 1.48, "Hf144–O261": 2.18, "Hf178–O261": 2.26}, "broken_bonds_angstrom": {"In23–O113": 3.13, "O89–Hf173": 2.92, "O109–Hf147": 3.12, "O113–Hf178": 3.06}}, {"eV_higher": 0.46, "net_spin_moment_mu_B": 0, "new_bonds_angstrom": {"Zn57–O261": 2.15, "O117–O261": 1.48, "Hf174–O261": 2.15, "Hf178–O242": 2.29}}, {"eV_higher": 0.54, "net_spin_moment_mu_B": 0, "new_bonds_angstrom": {"Zn51–O113": 2.12, "Zn51–O261": 1.95, "Zn57–O261": 2.29, "O64–Hf173": 2.15, "O89–Hf174": 2.32, "O136–Hf147": 2.81, "O227–O261": 1.48}, "broken_bonds_angstrom": {"Ga21–O227": 2.45, "Zn51–O196": 2.48, "Zn51–O209": 3.59, "O64–Hf180": 2.84, "O89–Hf173": 2.94, "O109–Hf147": 3.16}}, {"eV_higher": 0.62, "net_spin_moment_mu_B": 0, "new_bonds_angstrom": {"Ga11–O195": 2.1, "Zn51–O261": 2.04, "Hf174–O261": 2.1, "O257–O261": 1.52}, "broken_bonds_angstrom": {"Ga2–O91": 2.59, "Ga2–O195": 2.73, "In28–O90": 3.03}}, {"eV_higher": 0.99, "net_spin_moment_mu_B": 2, "new_bonds_angstrom": {"Zn51–O227": 1.98, "Zn51–O261": 1.96, "Zn57–O261": 2.09, "O64–Hf173": 2.17, "O89–Hf174": 2.31, "Hf144–O261": 2.36, "Hf178–O261": 2.14}, "broken_bonds_angstrom": {"Ga21–O227": 3.42, "Zn51–O196": 3.28, "Zn51–O209": 3.74, "Zn57–O193": 2.6, "O89–Hf173": 2.99, "O109–Hf147": 3.05, "O114–Hf161": 2.84}}]}}, {"charge": "−1", "formation_energy_eV": {"HSE06": 3.1, "HISS": 3.41, "r²SCAN": 1.95}, "in_HSE06": {"net_spin_moment_mu_B": 1, "atoms": [{"atom": "O261", "bonds_angstrom": {"Zn51": 1.996, "Zn57": 2.053, "Hf178": 2.113}, "bond_angles_degrees": [110.3, 111.9, 133.6], "iao_charge": -0.73}, {"atom": "Ga3", "bonds_angstrom": {"O95": 1.863, "O80": 1.893, "O105": 2.013, "O249": 2.042, "O78": 2.048}, "iao_charge": 1.03, "iao_charge_in_the_clean_stack": 1.04}, {"atom": "O101", "bonds_angstrom": {"Ga22": 1.825, "Zn42": 2.012, "Zn45": 2.069}, "bond_angles_degrees": [92.1, 100.2, 145.8], "iao_charge": -1.05, "iao_charge_in_the_clean_stack": -0.92}, {"atom": "Ga8", "bonds_angstrom": {"O253": 1.82, "O235": 1.85, "O112": 1.872, "O119": 1.891}, "bond_angles_degrees": [94.2, 105.2, 107.2, 112.1, 117.9, 119.4], "iao_charge": 1.13, "iao_charge_in_the_clean_stack": 1.08}, {"atom": "O211", "bonds_angstrom": {"Ga29": 1.83, "Zn47": 1.959, "In26": 2.124}, "bond_angles_degrees": [90.0, 105.1, 119.1], "iao_charge": -0.95, "iao_charge_in_the_clean_stack": -0.91}, {"atom": "Ga21", "bonds_angstrom": {"O85": 1.774, "O197": 1.847, "O213": 1.885, "O251": 1.887}, "bond_angles_degrees": [84.5, 104.2, 105.0, 109.5, 113.7, 134.7], "iao_charge": 1.03, "iao_charge_in_the_clean_stack": 1.03}, {"atom": "O227", "bonds_angstrom": {"Ga12": 1.826, "Zn51": 1.946, "In26": 2.11}, "bond_angles_degrees": [114.4, 116.8, 126.9], "iao_charge": -0.96, "iao_charge_in_the_clean_stack": -0.8}, {"atom": "In23", "bonds_angstrom": {"O114": 2.021, "O259": 2.093, "O90": 2.147, "O113": 2.156, "O212": 2.194, "O91": 2.316}, "iao_charge": 1.14, "iao_charge_in_the_clean_stack": 1.18}], "new_bonds_angstrom": {"Ga3–O78": 2.05, "Ga4–O196": 2.14, "In28–O90": 2.21, "Zn42–O101": 2.01, "Zn51–O227": 1.95, "Zn51–O261": 2.0, "Zn57–O261": 2.05, "O64–Hf173": 2.11, "O89–Hf174": 2.22, "O136–Hf147": 2.69, "Hf178–O261": 2.11}, "broken_bonds_angstrom": {"Ga3–O101": 2.72, "Ga8–O211": 3.1, "Ga21–O227": 3.89, "In23–O196": 3.46, "Zn42–O112": 3.64, "Zn51–O196": 3.94, "Zn51–O209": 3.51, "O64–Hf180": 2.91, "O89–Hf173": 2.93, "O109–Hf147": 3.19, "O114–Hf161": 3.23}, "largest_move_of_a_host_atom_angstrom": {"within 5 Å": 1.34, "beyond": 1.68}, "hirshfeld_spins": {"O261": 0.68, "O117": 0.2}, "hyperfine_couplings_MHz": [{"atom": "O261", "isotope": "O-17", "isotropic": -66.4, "principal_values": [-296.6, 48.1, 49.4]}, {"atom": "O117", "isotope": "O-17", "isotropic": -67.9, "principal_values": [-141.6, -31.5, -30.7]}, {"atom": "O113", "isotope": "O-17", "isotropic": -6.8, "principal_values": [-24.1, 1.7, 1.9]}, {"atom": "Zn51", "isotope": "Zn-67", "isotropic": -12.3, "principal_values": [-14.1, -13.1, -9.7]}], "localised_orbitals": [{"eV": 3.05, "spin": "down", "filling": 0.0, "share_on_the_near_atoms": 0.93, "largest_shares": {"O261": 0.62, "O117": 0.18}}], "included_correction_for_periodic_images_eV": -0.08, "near_atoms_angstrom": {"O261": [0.27, 0.23, -0.29], "O117": [-1.04, -0.3, 1.44], "Hf178": [0.94, -0.99, 1.3], "Zn51": [-0.21, -0.84, -1.9], "Zn57": [0.9, 2.17, -0.01], "O257": [-1.85, -1.56, -1.05], "O113": [2.27, -1.4, -0.22], "O193": [2.24, 0.63, 1.37], "O73": [0.14, 2.68, 1.74], "Hf174": [-2.73, -1.46, 0.96], "O137": [0.51, -3.06, 1.0], "O227": [0.25, 0.37, -3.35], "O85": [-0.26, 3.2, -1.19], "O114": [0.81, -2.48, -2.22], "Hf144": [3.42, 0.22, -0.4], "O237": [2.67, 2.03, -0.9], "O88": [0.54, -0.93, 3.31], "O212": [3.07, -0.13, -2.67], "In23": [2.81, -2.24, -2.13], "Ga12": [1.91, 0.16, -4.1], "In26": [-1.39, 1.41, -4.17], "Ga21": [-0.04, 4.18, -2.65], "O91": [4.69, -1.49, -1.01], "O78": [-4.12, -0.99, -2.95], "O95": [-1.89, -0.48, -5.05], "O213": [-0.21, -5.04, -2.07], "O259": [3.39, -4.09, -1.35], "O251": [-1.52, 3.73, -3.74], "O112": [2.14, 1.64, -5.21], "O197": [0.93, 3.99, -4.21], "O90": [4.51, -2.19, -3.45], "Ga3": [-3.74, -0.59, -4.92], "O105": [-3.52, 1.4, -5.12], "O211": [-0.88, 2.4, -5.98], "Ga29": [-0.64, 4.16, -5.51], "O80": [-4.16, -2.41, -5.18], "O249": [5.34, 0.11, -4.78], "Ga8": [1.76, 1.11, -6.96], "O119": [0.36, -0.12, -7.28], "Zn47": [-2.58, 1.85, -6.76], "O235": [3.09, -0.07, -7.48], "Zn42": [4.91, -0.03, -6.87], "O253": [1.79, 2.65, -7.94], "O101": [-4.3, -0.6, -7.58], "Zn45": [-3.07, -2.2, -8.06], "Ga22": [-4.49, -0.14, -9.34]}}, "higher_forms_without_the_electronic_search": {"r²SCAN": [{"eV_higher": 0.37, "net_spin_moment_mu_B": 1, "new_bonds_angstrom": {"Zn51–O227": 1.98, "Zn51–O261": 1.94, "Zn57–O261": 2.11, "O64–Hf173": 2.17, "O89–Hf174": 2.27, "Hf144–O261": 2.42, "Hf178–O261": 2.15}, "broken_bonds_angstrom": {"Ga21–O227": 3.46, "Zn51–O196": 3.29, "Zn51–O209": 3.67, "O89–Hf173": 2.95, "O109–Hf147": 3.21}}, {"eV_higher": 0.42, "net_spin_moment_mu_B": 1, "new_bonds_angstrom": {"Zn51–O261": 1.98, "Zn57–O261": 2.17, "O64–Hf173": 2.17, "O89–Hf174": 2.23, "Hf178–O261": 2.2}, "broken_bonds_angstrom": {"Zn51–O209": 3.32, "O89–Hf173": 2.96, "O109–Hf147": 3.18}}]}}, {"charge": "−2", "formation_energy_eV": {"HSE06": 4.64, "HISS": 5.48, "r²SCAN": 2.73}, "in_HSE06": {"net_spin_moment_mu_B": 0, "atoms": [{"atom": "O261", "bonds_angstrom": {"Zn51": 1.929, "Zn57": 2.002, "Hf178": 2.096, "Hf144": 2.317}, "bond_angles_degrees": [88.5, 89.1, 111.6, 112.0, 122.8, 127.0], "iao_charge": -1.07}, {"atom": "Ga3", "bonds_angstrom": {"O95": 1.86, "O80": 1.892, "O78": 2.018, "O249": 2.028, "O105": 2.041}, "iao_charge": 1.02, "iao_charge_in_the_clean_stack": 1.04}, {"atom": "O101", "bonds_angstrom": {"Ga22": 1.821, "Zn42": 2.017, "Zn45": 2.07}, "bond_angles_degrees": [92.3, 100.9, 146.1], "iao_charge": -1.05, "iao_charge_in_the_clean_stack": -0.92}, {"atom": "Ga8", "bonds_angstrom": {"O253": 1.819, "O235": 1.851, "O112": 1.87, "O119": 1.89}, "bond_angles_degrees": [93.9, 104.9, 108.1, 112.0, 117.6, 119.7], "iao_charge": 1.13, "iao_charge_in_the_clean_stack": 1.08}, {"atom": "O211", "bonds_angstrom": {"Ga29": 1.827, "Zn47": 1.957, "In26": 2.127}, "bond_angles_degrees": [88.6, 104.8, 121.6], "iao_charge": -0.96, "iao_charge_in_the_clean_stack": -0.91}, {"atom": "Ga21", "bonds_angstrom": {"O85": 1.774, "O197": 1.846, "O213": 1.881, "O251": 1.888}, "bond_angles_degrees": [84.6, 103.7, 106.7, 108.5, 113.3, 133.9], "iao_charge": 1.03, "iao_charge_in_the_clean_stack": 1.03}, {"atom": "O227", "bonds_angstrom": {"Ga12": 1.824, "Zn51": 1.958, "In26": 2.093}, "bond_angles_degrees": [114.0, 116.7, 129.2], "iao_charge": -0.95, "iao_charge_in_the_clean_stack": -0.8}, {"atom": "In23", "bonds_angstrom": {"O114": 2.004, "O259": 2.096, "O90": 2.136, "O212": 2.185, "O113": 2.258, "O91": 2.393}, "iao_charge": 1.12, "iao_charge_in_the_clean_stack": 1.18}], "new_bonds_angstrom": {"Ga3–O78": 2.02, "Ga4–O196": 2.12, "In28–O90": 2.2, "Zn42–O101": 2.02, "Zn51–O227": 1.96, "Zn51–O261": 1.93, "Zn57–O261": 2.0, "O64–Hf173": 2.15, "O89–Hf174": 2.3, "O113–Hf147": 2.43, "Hf144–O261": 2.32, "Hf178–O261": 2.1}, "broken_bonds_angstrom": {"Ga3–O101": 2.73, "Ga8–O211": 3.15, "Ga21–O227": 3.92, "In23–O196": 3.4, "Zn42–O112": 3.64, "Zn51–O196": 3.96, "Zn51–O209": 3.56, "Zn57–O193": 2.6, "O89–Hf173": 3.11, "O109–Hf147": 3.33, "O114–Hf161": 3.22}, "largest_move_of_a_host_atom_angstrom": {"within 5 Å": 1.47, "beyond": 1.67}, "included_correction_for_periodic_images_eV": 0.07, "near_atoms_angstrom": {"O261": [0.93, 0.11, -0.49], "O117": [-1.0, -0.35, 1.44], "Hf178": [1.0, -1.04, 1.26], "Zn51": [-0.15, -0.73, -1.85], "Zn57": [0.83, 2.07, -0.09], "O257": [-1.79, -1.47, -1.04], "O193": [2.26, 0.56, 1.48], "O73": [0.14, 2.62, 1.7], "O113": [2.65, -1.72, 0.02], "Hf174": [-2.69, -1.44, 0.96], "Hf144": [3.24, 0.25, -0.42], "O137": [0.51, -3.11, 1.02], "O114": [0.78, -2.45, -2.17], "O85": [-0.31, 3.18, -1.21], "O227": [0.18, 0.37, -3.44], "O88": [0.59, -0.98, 3.28], "O237": [2.69, 2.16, -0.84], "O212": [2.99, -0.08, -2.67], "In23": [2.77, -2.2, -2.18], "Ga12": [1.86, 0.22, -4.11], "In26": [-1.45, 1.46, -4.18], "Ga21": [-0.09, 4.2, -2.64], "O91": [4.72, -1.27, -1.16], "O78": [-4.11, -0.97, -2.96], "O259": [3.32, -4.05, -1.38], "O213": [-0.25, -5.02, -2.06], "O95": [-1.94, -0.41, -5.15], "O251": [-1.57, 3.78, -3.73], "O112": [2.11, 1.69, -5.21], "O197": [0.89, 4.03, -4.2], "O90": [4.46, -2.14, -3.48], "Ga3": [-3.78, -0.56, -4.9], "O105": [-3.55, 1.46, -5.1], "O211": [-0.93, 2.46, -5.98], "Ga29": [-0.69, 4.21, -5.49], "O80": [-4.19, -2.39, -5.17], "O249": [5.33, 0.14, -4.77], "Ga8": [1.75, 1.14, -6.96], "O119": [0.35, -0.09, -7.29], "Zn47": [-2.61, 1.84, -6.76], "O235": [3.08, -0.04, -7.47], "Zn42": [4.89, 0.01, -6.84], "O253": [1.78, 2.67, -7.95], "O101": [-4.33, -0.57, -7.58], "Zn45": [-3.09, -2.17, -8.04], "Ga22": [-4.52, -0.12, -9.33]}}, "higher_forms_without_the_electronic_search": {"r²SCAN": [{"eV_higher": 0.47, "net_spin_moment_mu_B": 0, "new_bonds_angstrom": {"In23–O79": 2.47, "Zn51–O227": 2.0, "Zn51–O261": 1.91, "Zn57–O261": 2.01, "O64–Hf173": 2.19, "O89–Hf174": 2.31, "O113–Hf147": 2.23, "Hf144–O261": 2.26, "Hf166–O221": 2.55, "Hf178–O261": 2.11}, "broken_bonds_angstrom": {"Ga21–O227": 3.47, "In23–O91": 2.8, "In23–O113": 3.06, "Zn51–O196": 3.47, "Zn51–O209": 3.8, "Zn57–O193": 2.53, "O89–Hf173": 3.12, "O109–Hf147": 3.23, "O114–Hf161": 3.16}}, {"eV_higher": 0.56, "net_spin_moment_mu_B": 0, "new_bonds_angstrom": {"Zn51–O227": 2.0, "Zn51–O261": 1.95, "Zn57–O261": 2.14, "O64–Hf173": 2.19, "O89–Hf174": 2.28, "O113–Hf147": 2.22, "O113–Hf170": 2.07, "Hf144–O261": 2.18, "Hf158–O232": 2.55, "Hf171–O255": 2.4, "Hf178–O261": 2.11}, "broken_bonds_angstrom": {"Ga21–O227": 3.41, "In23–O113": 3.29, "Zn51–O196": 3.4, "Zn51–O209": 3.71, "Zn57–O193": 2.62, "O89–Hf173": 3.16, "O97–Hf178": 2.92, "O113–Hf144": 2.99, "O114–Hf161": 3.15}}, {"eV_higher": 0.72, "net_spin_moment_mu_B": 0, "new_bonds_angstrom": {"Zn51–O261": 1.95, "Zn57–O261": 2.02, "O64–Hf173": 2.21, "O89–Hf174": 2.27, "O113–Hf147": 2.36, "Hf144–O261": 2.42, "Hf178–O261": 2.15}, "broken_bonds_angstrom": {"Zn51–O209": 3.47, "Zn57–O193": 2.5, "O89–Hf173": 3.08, "O109–Hf147": 3.27}}, {"eV_higher": 0.87, "net_spin_moment_mu_B": 0, "new_bonds_angstrom": {"Ga12–O237": 2.19, "Ga12–O261": 1.95, "In23–O79": 2.45, "Zn51–O261": 2.09, "Zn57–O261": 2.16, "O64–Hf173": 2.2, "O89–Hf174": 2.22, "O113–Hf147": 2.38, "Hf144–O261": 2.73, "Hf178–O261": 2.28}, "broken_bonds_angstrom": {"Ga12–O112": 3.05, "In23–O91": 2.95, "Zn51–O209": 3.06, "O89–Hf173": 3.03, "O109–Hf147": 3.18}}, {"eV_higher": 1.12, "net_spin_moment_mu_B": 0, "new_bonds_angstrom": {"Zn57–O261": 1.96, "O64–Hf173": 2.21, "O89–Hf174": 2.27, "O113–Hf147": 2.33, "Hf144–O261": 2.28, "Hf178–O261": 2.07}, "broken_bonds_angstrom": {"Zn57–O193": 2.6, "O89–Hf173": 3.08, "O97–Hf178": 2.89, "O109–Hf147": 3.27}}]}}], "to_add_to_HSE06's_formation_energies_eV": {"with O from amorphous HfO₂ that is in equilibrium with the element Hf": 5.2}, "agreement_of_the_functionals": {"formation_energies_of_one_sign": "4 of 5"}, "run_times": ["r²SCAN relaxation in our DFT code, 31 runs (260 to 261 atoms): 169 to 2,312 s each on 16 vCPUs (AMD EPYC, AMD EPYC 9755, Intel Xeon, Intel Xeon 6975P-C).", "search of the defect's forms with the learned potential PET-MAD, 2 runs (261 atoms): 683 to 868 s each on 16 vCPUs (AMD EPYC).", "r²SCAN single point with a search for lower states in our DFT code, 6 runs (260 to 261 atoms): 201 to 440 s each on 32 vCPUs (AMD EPYC, Intel Xeon).", "r²SCAN rough single points on the proposed forms in our DFT code, 7 runs (261 atoms): 166 to 328 s each on 16 vCPUs (AMD EPYC, Intel Xeon).", "relaxations with a learned potential, and not DFT, 10 runs (261 atoms): 9 to 22 s each on one shared H100.", "r²SCAN relaxation in our DFT code, 19 runs (260 to 261 atoms): 16 to 38 s each on one H100.", "r²SCAN single point with a search for lower states in our DFT code, 3 runs (261 atoms): 19 s each on one H100.", "HSE06 relaxation in our DFT code (260 atoms): 405 s on 32 vCPUs (AMD EPYC).", "HSE06 single point with a search for lower states in our DFT code (260 atoms): 1,134 s on 32 vCPUs (AMD EPYC).", "HSE06 relaxation in our DFT code, 12 runs (261 to 521 atoms): 25 to 285 s each on one H100.", "HSE06 single point with a search for lower states in our DFT code, 8 runs (261 atoms): 62 to 246 s each on one H100.", "HISS single point with a search for lower states in our DFT code, 5 runs (261 atoms): 84 to 97 s each on one H100.", "HISS single point with a search for lower states in our DFT code (260 atoms): 1,857 s on 32 vCPUs (Intel Xeon).", "TASK single point with a search for lower states in our DFT code, 5 runs (261 atoms): 19 to 22 s each on one H100.", "TASK single point with a search for lower states in our DFT code (260 atoms): 219 s on 32 vCPUs (AMD EPYC).", "HSE06 relaxation in our DFT code (520 atoms): 54 s on one H200."]}